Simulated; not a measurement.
{"formula": "K2Hf2S5", "space_group": "C2/c", "property": "effective masses", "method": {"name": "r²SCAN+rVV10 without spin–orbit coupling or phonons, as the bare bands' conductivity masses, averaged over each edge's carriers at 300 K", "program": "The DFT code and BoltzTraP2 26.3.1", "known_error": "In our tests against HSE06 with spin–orbit coupling, r²SCAN's mean masses were 8% off for the electrons of 12 semiconductors and 13% off for the holes of nine, which were mostly too light."}, "notes": ["A carrier's mass is the harmonic mean over directions.", "The distance to the next band is the least at one k-point, among the states within 0.1 eV of the edge.", "Coordinates of k are in the reciprocal axes of the conventional cell.", "The remaining notes are on the crystal's structure and ground state.", "The gap in r²SCAN+rVV10 is typically 20 to 30% too narrow, by our tests."], "structure": {"cell": {"a": 10.89, "b": 7.382, "c": 12.106, "beta": 107.18}, "sites": [["K", "8f", 0.2078, 0.1597, 0.3111], ["Hf", "8f", 0.0919, 0.3366, 0.9414], ["S", "4e", 0, 0.8155, 0.25], ["S", "8f", 0.0253, 0.3753, 0.1172], ["S", "8f", 0.1992, 0.0422, 0.0394]], "relaxed_in": "r²SCAN+rVV10", "starting_structure": "a calculated one from the Open Quantum Materials Database"}, "values": {"electron_mass_mₑ": 1.4, "electron_masses_by_direction_mₑ": {"along b": 1.0, "at 7° from [10−1]": 1.3, "along [101]": 2.8}, "electron_density_of_states_mass_mₑ": 1.4, "effective_density_of_conduction_states_at_300_K_per_cm3": 4.1e+19, "conduction_bottom_at": "zone-boundary point k = (1, 0, 0)", "distance_to_the_next_conduction_band_eV": 0.08, "hole_mass_mₑ": 2.6, "hole_masses_by_direction_mₑ": {"at 15° from a": 1.7, "along b": 2.8, "at 15° from the normal to the ab plane": 5.0}, "hole_density_of_states_mass_mₑ": 3.7, "effective_density_of_valence_states_at_300_K_per_cm3": 1.8e+20, "valence_top_at": "Γ", "distance_to_the_next_valence_band_eV": 0.0}, "ground_state": {"method": "r²SCAN+rVV10", "program": "dft", "energy_above_hull_meV_per_atom": 50, "magnetic_order": "none"}, "run_times": {"this_property": ["r²SCAN+rVV10 single point with band energies, 6 runs (18 atoms, 24 k-points): from 12 s (bands at 24 k-points) to 81 s (bands at 260 k-points) on 16 vCPUs, summing to 4.4 min.", "BoltzTraP2, band interpolation and Boltzmann transport (18 atoms, 8 bands, 552 irreducible k-points): 16 s on 4 vCPUs (Intel Xeon).", "Together these used 72 vCPU-minutes."]}}